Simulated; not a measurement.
{"formula": "RbCoFeF6", "space_group": "P-1", "property": "relaxed structure and formation energy", "method": {"name": "r²SCAN+U (U = 2.3 eV on Co and 2.5 eV on Fe)", "program": "dft", "known_error": "On oxides and halides with a U in our tests, it missed measured formation enthalpies by 0.03 eV per atom and volumes by 1% on average. Its competing phases and elements may have used any of our builds. Put on one zero, their energies agreed within 0.13 meV per atom in nine of ten, but about one magnetic run in fifty ended in another state."}, "notes": ["A learned potential took the relaxation's first steps, and DFT finished it. No distortion of lower symmetry was looked for, except any that an order of spins or orbitals brings, so the crystal may be unstable against one.", "The hull is built from a list of measured and predicted phases of these elements, in the same method. Most of those were relaxed by a learned potential and then loosely by DFT, which in a few left the potential's cell as it was.", "The energies of the metals with a U, and of O₂, F₂ and Cl₂, each have a shift that is fitted to measured formation enthalpies.", "In our tests on fluorides of Cr and Co, the method favoured the metal's higher valence by about 0.2 eV per metal atom, which bears on the energy above the hull.", "A label such as Co1 counts that element's sites, in the structure's order.", "The crystal's structure is within 0.1 Å of space group C2/m.", "The formation energy is relative to bcc Rb, Co's fitted energy, Fe's fitted energy and F₂'s fitted energy.", "Our list of phases has no other structure of this formula, so none was compared.", "In our tests on five chlorides and bromides, the gap in r²SCAN with a U was up to 1.5 eV too narrow. We have tested no fluoride, whose gap may be several eV too narrow.", "r²SCAN+U can choose the wrong magnetic order, or give one to a crystal that really has none.", "With a U, an order of the d orbitals can distort a crystal far more than it really does."], "caution": "Some of these results are doubtful; see the notes after them.", "structure": {"cell": {"a": 7.242, "b": 7.356, "c": 7.365, "alpha": 90.67, "beta": 119.38, "gamma": 119.47}, "sites": [["Rb", "2i", 0.2406, 0.6385, 0.345], ["Co", "1a", 0, 0, 0], ["Co", "1d", 0.5, 0, 0], ["Fe", "1b", 0, 0, 0.5], ["Fe", "1e", 0.5, 0.5, 0], ["F", "2i", 0.1408, 0.0727, 0.3279], ["F", "2i", 0.2409, 0.9265, 0.6689], ["F", "2i", 0.2422, 0.9146, 0.0697], ["F", "2i", 0.25, 0.3109, 0.6894], ["F", "2i", 0.2599, 0.3316, 0.0744], ["F", "2i", 0.3587, 0.6714, 0.9266]], "relaxed_in": "r²SCAN+U (U = 2.3 eV on Co and 2.5 eV on Fe)", "before_relaxation": {"source": "a calculated one from the Alexandria database", "space_group": "Imma", "cell": {"a": 7.364, "b": 7.512, "c": 10.477}, "sites": [["Rb", "4e", 0, 0.25, 0.6133], ["Co", "4c", 0.25, 0.25, 0.25], ["Fe", "4a", 0, 0, 0], ["F", "4e", 0, 0.25, 0.3279], ["F", "4e", 0, 0.25, 0.9389], ["F", "16j", 0.1904, 0.0453, 0.1237]]}}, "values": {"formation_energy_eV_per_atom": -2.667, "energy_above_hull_meV_per_atom": 12, "band_gap_eV": 1.78, "gap_is_direct": true, "least_direct_gap_eV": 1.78, "density_g_per_cm3": 3.72, "volume_Å3_per_atom": 15.59, "magnetic_order": "ferrimagnetic", "kind_of_order_is_decided_in_this_method": true, "net_moment_μB_per_formula_unit": 0.0, "dimensions_of_bonding": 3, "is_polar": false, "nearest_neighbours_Å": {"Fe–F": 1.92, "Co–F": 1.98, "Rb–F": 2.89}, "neighbours": {"Rb": "13 F at 2.89 to 3.66 Å [5 more F at 3.85 to 3.93 Å]", "Co1 and Co2": "6 F at 1.98 to 2.06 Å [CoF₆ octahedron, angles 84 to 96°]", "Fe1 and Fe2": "6 F at 1.92 to 1.96 Å [FeF₆ octahedron]", "F1, F2, F5 and F6": "1 Fe at 1.92 Å, 1 Co at 2.04 to 2.06 Å (Fe–F–Co 135 to 137°) and 1 Rb at 3.09 to 3.21 Å", "F3": "2 Co at 1.98 and 1.99 Å (132° apart) and 1 Rb at 2.89 Å", "F4": "2 Fe at 1.96 Å (142° apart) and 1 Rb at 3.52 Å"}, "shortest_distances_of_other_pairs_Å": {"Co–Co": 3.62, "Co–Fe": 3.68, "Fe–Fe": 3.7}, "lowest_mixture_of_other_formulas": [{"formula": "RbFeF4", "space_group": "Pbcm", "share_of_atoms": 0.667, "formation_energy_eV_per_atom": -2.836, "structure_is_from": "the Materials Project"}, {"formula": "CoF2", "space_group": "P4_2/mnm", "share_of_atoms": 0.333, "formation_energy_eV_per_atom": -2.363, "structure_is_from": "the Materials Project"}], "energy_above_that_mixture_meV_per_atom": 12}, "notes_on_the_results": {"notes": ["The crystal's relaxation began in space group Imma with 18 atoms in the primitive cell, and didn't keep that symmetry.", "Through its 6 F, each Co shares corners with 2 Co (Co–F–Co 132°) and 4 Fe. Through its 6 F, each Fe shares corners with 4 Co and 2 Fe (Fe–F–Fe 142°). That count leaves out Rb.", "Its opposed Co and Fe moments are equal, as in an antiferromagnet, and it counts as ferrimagnetic only because no symmetry relates their sites.", "Occupations of the d shells' natural orbitals, out of 1 for each spin, with U = 2.3 eV on Co and 2.5 eV on Fe: Co1, majority 1.00 × 4, 0.99 and minority 1.00, 0.99, 0.10, 0.07, 0.03; Co2, majority 1.00 × 4, 0.99 and minority 1.00 × 2, 0.10, 0.07, 0.03; Fe2, majority 0.99 × 5 and minority 0.22, 0.19, 0.09, 0.08, 0.07; Fe1, majority 0.99 × 5 and minority 0.22, 0.19, 0.09, 0.08, 0.07.", "The electrons with a U may settle in several states, and this is the lowest that a search found in this cell. The orbitals with a U have less symmetry than the starting structure, and the atoms were free to follow.", "The band gap is direct, at the zone-boundary point k = (0, 0, 0.5). Both edges of the gap belong to the spin of the positive moments. The conduction bands are as low at the zone-boundary point k = (−0.5, 0.5, 0.5), to within 0.01 eV. Here k is in the reciprocal axes of the conventional cell."]}, "run_times": {"relaxation_and_ground_state": ["The learned potential PET-OMat, first guess at the structure, which DFT may not use (18 atoms): 11 s on 4 vCPUs (Intel Xeon).", "r²SCAN+U single point, 13 runs (18 atoms): from 12 s (3×3×3 k-mesh, spin-polarised, light settings) to 41 s (36 k-points, spin-polarised, light settings) on 4 vCPUs (Intel Xeon), summing to 5.8 min.", "r²SCAN+U single point, 11 runs (spin-polarised): from 11 s (18 atoms, 36 k-points, light settings) to 50 s (18 atoms, 144 k-points) on 16 vCPUs, summing to 4.5 min.", "r²SCAN+U search for the lowest filling of the orbitals, 3 runs (18 atoms, spin-polarised, light settings): from 20 s (12 k-points) to 7.7 min (2×2×2 k-mesh) on 4 vCPUs (Intel Xeon), summing to 13 min.", "r²SCAN+U relaxation, 7 runs (spin-polarised): from 18 s (18 atoms, 36 k-points, 2 steps) to 80 s (36 atoms, 72 k-points, 2 steps) on 16 vCPUs (Intel Xeon), summing to 4.3 min.", "r²SCAN+U single point with band energies, 2 runs (18 atoms, 144 k-points, spin-polarised): 32 s (bands at 21 k-points) and 39 s (bands at 114 k-points) on 16 vCPUs (Intel Xeon).", "Together these used 3.9 vCPU-hours."]}}